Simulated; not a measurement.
{"formula": "Tl2B2Se7", "space_group": "C2/c", "property": "electronic permittivity and Born charges", "method": {"name": "HSE06 perturbation theory, with the ions held, on the structure from r²SCAN+rVV10", "program": "dft", "known_error": "In our tests of HSE06 on 19 crystals without moments, the electronic permittivity was typically 2% from the measured one, and at worst 35% too low."}, "notes": ["The indices and the reflectance, at normal incidence, hold well below the gap and above the vibrations, and the polarisability is by Clausius and Mossotti's relation. A single permittivity is a mean over directions, and the single index and the reflectance follow from the mean electronic permittivity. The principal indices are listed lowest first, and the birefringence is their spread.", "Tensors have x along a and y in the plane of a and b, and a Born tensor is that of the atom at its site's listed position, with a row for each direction of the field. An element's sites are numbered in the structure's order.", "The structure's stability wasn't tested in HSE06.", "The values leave out spin–orbit coupling.", "The remaining notes are on the crystal's structure and ground state.", "The gap in r²SCAN+rVV10 is typically 20 to 30% too narrow, by our tests."], "caution": "Some of these results are doubtful; see the notes after them.", "values": {"electronic_permittivity": 6.81, "refractive_index": 2.61, "principal_refractive_indices": [2.434, 2.501, 2.874], "birefringence": 0.439, "reflectance_below_the_gap": 0.199, "electronic_polarisability_Å3_per_formula_unit": 44.2, "electronic_permittivity_tensor": [[6.97, 0, 0.96], [0, 5.93, 0], [0.96, 0, 7.54]], "born_charges_e": [{"site": "Tl", "mean": 2.14, "tensor": [[1.75, -0.16, -0.02], [-0.31, 2.27, -0.06], [-0.13, 0.13, 2.4]]}, {"site": "B", "mean": 0.99, "tensor": [[1.21, 0.16, -0.05], [0.02, 0.51, 0.2], [-0.07, 0.22, 1.24]]}, {"site": "Se1", "mean": -1.53, "tensor": [[-1.24, 0, -1.05], [0, -0.87, 0], [-0.88, 0, -2.48]]}, {"site": "Se2", "mean": -0.86, "tensor": [[-0.57, -0.08, 0.29], [-0.06, -0.82, 0.31], [0.36, 0.31, -1.19]]}, {"site": "Se3", "mean": -0.52, "tensor": [[-0.97, -0.06, 0.49], [-0.03, -0.58, -0.3], [0.41, -0.52, -0.01]]}, {"site": "Se4", "mean": -0.99, "tensor": [[-0.81, -0.6, -0.18], [-0.51, -0.95, -0.34], [-0.12, -0.2, -1.21]]}]}, "structure": {"cell": {"a": 15.244, "b": 7.081, "c": 11.913, "beta": 119.24}, "sites": [["Tl", "8f", 0.1064, 0.2257, 0.0276], ["B", "8f", 0.1163, 0.2778, 0.3497], ["Se", "4e", 0, 0.4657, 0.25], ["Se", "8f", 0.0839, 0.0143, 0.2685], ["Se", "8f", 0.1283, 0.301, 0.5275], ["Se", "8f", 0.2316, 0.3891, 0.3301]], "relaxed_in": "r²SCAN+rVV10", "starting_structure": "a measured one from the Crystallography Open Database"}, "ground_state": {"method": "r²SCAN+rVV10", "program": "dft", "energy_above_hull_meV_per_atom": 0, "magnetic_order": "none"}, "notes_on_the_results": {"notes": ["Those differ slightly, which adds to the error of any difference between the runs, and can by itself fail a check.", "The field's first k-mesh was too coarse, so HSE06's response is from a finer one.", "Where the gap without exact exchange is narrow or closed, as it is here, HSE06's electronic permittivity can be far off."]}, "run_times": {"this_property": ["HSE06 single point (22 atoms, 12 k-points): 37 s on 16 vCPUs (Intel Xeon).", "HSE06 DFPT permittivity and Born charges with their ground state (22 atoms, 12 k-points): 30 min on 32 vCPUs (Intel Xeon).", "r²SCAN DFPT permittivity and Born charges with their ground state (22 atoms, 12 k-points): 5.5 min on 16 vCPUs (Intel Xeon).", "r²SCAN DFPT permittivity and Born charges with their ground state (22 atoms, 30 k-points, further k-points of its own for the field's response): 3.7 min on 16 vCPUs (Intel Xeon).", "HSE06 DFPT permittivity and Born charges with their ground state (22 atoms, 30 k-points, further k-points of its own for the field's response): 12 min on 32 vCPUs (Intel Xeon).", "Together these used 25 vCPU-hours."]}}